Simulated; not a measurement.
{"formula": "Tl2Cu(SeO3)2", "space_group": "C2/m", "property": "magnetic ground state among collinear orders", "method": {"name": "r²SCAN+U+rVV10 (U = 3 eV on Cu)", "program": "dft", "known_error": "It can choose the wrong order, or give one to a crystal that really has none, and on three antiferromagnets of divalent Cu in our tests, r²SCAN with a U made the strongest coupling 1.3 to 1.9 times the measured one. Its competing phases and elements may have used any of our builds. Put on one zero, their energies agreed within 0.13 meV per atom in nine of ten, but about one magnetic run in fifty ended in another state."}, "notes": ["The moments are spins alone, and a site's is that within a sphere whose radius is about 0.4 of its atom's shortest bond.", "A label such as O2 counts that element's sites, in the structure's order.", "The values with spin–orbit coupling rest on a further run, with no atom moved and the spins started along c. All the others leave it out.", "In our tests on ten oxides and oxychlorides of divalent Cu, the gap in r²SCAN with a U missed measured ones by 0.4 eV on average, and was from 1.0 too narrow to 0.4 too wide.", "Where Cu is beyond divalent, the gap and the moments can be false: r²SCAN with a U gave both to LaCuO₃, whose films are paramagnetic metals (Wang et al., arXiv:2504.07369, 2025)."], "caution": "Some of these results are doubtful; see the notes after them.", "values": {"magnetic_order": "antiferromagnetic", "kind_of_order_is_decided_in_this_method": true, "net_moment_μB_per_formula_unit": 0.0, "site_moments_μB": {"Cu": [0.66, -0.66], "O2": [0.06, -0.06]}, "with_spin_orbit": {"sizes_of_spin_moments_μB": {"Cu": 0.66}}, "without_it_on_the_same_k_points": {"sizes_of_spin_moments_μB": {"Cu": 0.66}}, "list_of_orders": [{"order": "the ground state's order (spins opposed in none of the Cu–Cu pairs at 5.25 Å, none at 6.53 Å and all at 6.67 Å)", "energy_meV_per_magnetic_atom": -0.7}, {"order": "spins opposed in none of the Cu–Cu pairs at 5.25 Å, all at 6.53 Å and none at 6.67 Å", "energy_meV_per_magnetic_atom": -0.5}, {"order": "spins opposed in none of the Cu–Cu pairs at 5.25 Å, all at 6.53 Å and all at 6.67 Å", "energy_meV_per_magnetic_atom": -0.3}, {"order": "parallel spins", "energy_meV_per_magnetic_atom": 0}, {"order": "spins opposed in all of the Cu–Cu pairs at 5.25 Å, half at 6.53 Å and half at 6.67 Å", "energy_meV_per_magnetic_atom": 4.7}]}, "structure": {"cell": {"a": 11.952, "b": 5.253, "c": 7.609, "beta": 128.05}, "sites": [["Tl", "4i", 0.1861, 0, 0.7404], ["Cu", "2a", 0, 0, 0], ["Se", "4i", 0.4429, 0, 0.6818], ["O", "4i", 0.378, 0, 0.1481], ["O", "8j", 0.1063, 0.2492, 0.2354]], "relaxed_in": "r²SCAN+U+rVV10 (U = 3 eV on Cu)", "starting_structure": "a calculated one from the Alexandria database"}, "ground_state": {"method": "r²SCAN+U+rVV10", "program": "dft", "energy_above_hull_meV_per_atom": 39}, "notes_on_the_results": {"notes": ["By their coarse meshes of k-points, the list's energies can be several meV off.", "Spins are parallel out to 6.53 Å, and opposed in all of the Cu–Cu pairs at 6.67 Å and in all at 7.61 Å. The spins form alternating (001) layers, 6.0 Å apart.", "This is the lowest state found from seven collinear starts. The list's distances and energies, per Cu, are from rougher runs with fewer k-points, on the structure relaxed from parallel spins. With the full k-points, and relaxed only where that promised a gain, this state lies 0.8 meV per Cu below parallel spins. Relaxing this order promised next to no gain, so its structure is the one to which the parallel start relaxed. The list leaves out further states, from +2.2 up.", "The electrons with a U may settle in several states, and this is the lowest that a search found in this cell."]}}